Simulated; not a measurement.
{"formula": "Pt7SnSi2", "space_group": "I4/mmm", "property": "optical response and colour of a metal", "method": {"name": "r²SCAN", "program": "dft", "known_error": "In our tests on 21 metals, its reflectance near 633 nm missed the measured one by 4 percentage points in the median, but by 19 to 28 in copper, TiN and AuAl₂, and in an earlier test by 38 in VN."}, "notes": ["The spectrum is that of independent particles, without local fields or spin–orbit coupling. The free electrons' damping isn't calculated, but taken as 0.1 eV. The transitions between bands are smeared by 0.1 eV, and their lifetimes, which would smooth peaks and dips, are left out.", "A reflectance is a flat surface's at normal incidence, and the colour is that of its mirror reflection in daylight. They and ε are means over polarisations. The film is free-standing and has that mean ε, and the sunlight is AM1.5G. The sphere is far smaller than the wavelength, and a value for a range is a mean over photon energy.", "The lowest plasmon is taken as the first energy at which ε₁ rises through zero with an ε₂ under 2, or under 5 if that zero is sharp. The strongest peak of energy loss can lie far higher. Over 8 eV ε₁ often grazes zero, so the plasmon can be many eV wide, and another zero could have counted. Its energy hasn't been tested against measurement."], "values": {"unscreened_plasma_energy_of_free_electrons_eV": 4.63, "least_unscreened_plasma_energy_over_polarisations_eV": 4.45, "polarisation_of_plasmon_and_onset": "along c", "lowest_plasmon_eV": 21.01, "interband_onset_eV": null, "reflectance_percent": {"450 nm": 54, "550 nm": 58, "633 nm": 57, "650 nm": 57}, "permittivity_at_633_nm": {"ε1": 0.19, "ε2": 24}, "interband_ε2": {"0.5 eV": 33, "0.75 eV": 43, "1 eV": 32, "1.25 eV": 29, "1.5 eV": 30, "2 eV": 24, "3 eV": 15, "5 eV": 7.7}, "colour_CIELAB": {"L*": 80, "a*": -3, "b*": 3, "C*": 4}, "sunlight_absorbed_by_an_opaque_piece_percent": 41, "daylight_through_a_10_nm_film_percent": 19, "width_of_hyperbolic_range_eV": 0.0, "absorption_of_a_small_sphere_in_water_um2_per_um3": {"400 to 700 nm": 14, "700 to 1350 nm": 4.5}, "mean_interband_ε2_from_800_to_2500_nm": 34}, "structure": {"cell": {"a": 3.98, "c": 19.929}, "sites": [["Pt", "2a", 0, 0, 0], ["Pt", "4d", 0, 0.5, 0.25], ["Pt", "8g", 0, 0.5, 0.1056], ["Sn", "2b", 0, 0, 0.5], ["Si", "4e", 0, 0, 0.1759]], "relaxed_in": "r²SCAN", "starting_structure": "a calculated one from the Alexandria database"}, "ground_state": {"method": "r²SCAN", "program": "dft", "energy_above_hull_meV_per_atom": 5, "magnetic_order": "none"}, "notes_on_the_results": {"notes": ["The free electrons' plasma energy is 4.63 eV (4.4 across c and 5.0 along c). The plasmon is given for light polarised along c, where the crystal conducts best. That polarisation's ε₁ first rises through zero at 1.13 eV, but with an ε₂ of 28 that is too damped to count as a plasmon. The lowest zero that is sharp, or has little loss, is the plasmon at 21.01 eV.", "Up to 8 eV, the mean ε₂ of the transitions between bands has a local peak of 44 at 0.7 eV. For light polarised along c, the ε₂ of the transitions between bands is already over 1 at 0.3 eV, the lowest energy that is looked at, so no onset is given. A clear window, in which it stays under 1 just above the plasmon, is looked for only where the plasmon lies under 5 eV.", "At 633 nm, by axis, ε is 1.9 + 23i across c and −3.1 + 27i along c. Depending on the polarisation, it reflects 55% across c and 60% along c, a contrast of 5 points.", "The absorption of a small sphere of it in water has no strong, clear peak between 0.5 and 5 eV, but rises to 57 μm² per μm³ by 5 eV. The sphere's plasmon needs ε₁ near −3.5 and a small ε₂.", "From 4.73 eV to 5.35 eV, ε₁ is negative for one polarisation and positive for another, and that is the widest of several such stretches. But to count as hyperbolic it has to be larger in size than ε₂ in both, and no such range is 0.05 eV wide. Within that stretch it comes nearest at 5.12 eV, where ε is −0.33 + 7.9i across c and 0.76 + 6.2i along c."]}, "run_times": {"this_property": ["r²SCAN single point with independent-particle optics (10 atoms, 512 k-points, 159 bands, k·p interpolation between the k-points): 2.1 min on 4 vCPUs (AMD EPYC)."]}}